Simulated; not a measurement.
{"formula": "Ra2LuBiO6", "space_group": "Fm-3m", "property": "spin–orbit splittings at the band edges", "method": {"name": "r²SCAN with spin–orbit coupling", "program": "dft", "known_error": "In our tests on 11 semiconductors with no atom heavier than tellurium, r²SCAN's split-off energies were typically 5% under the measured ones (in Carrier and Wei, arXiv:cond-mat/0403409), while its gaps are usually too narrow, and its spin splittings have had only one test against measurement (Sakano et al., arXiv:1205.3005)."}, "notes": ["The bands, and so the gap, were made self-consistent with spin–orbit coupling, with no atom moved.", "The crystal has an inversion, which with time reversal keeps every level twofold, so no band's spins are split.", "r²SCAN puts lutetium's filled 4f level too high, so it may form the valence top here or mix into it, where a real crystal's doesn't.", "The remaining notes are on the crystal's structure and ground state.", "Nearly all the compounds of Ra from which the hull is built are copies of like elements' compounds, so a missing competing phase is likelier than usual.", "The gap in r²SCAN is typically 20 to 30% too narrow, by our tests."], "structure": {"cell": {"a": 8.616}, "sites": [["Ra", "8c", 0.25, 0.25, 0.25], ["Lu", "4a", 0, 0, 0], ["Bi", "4b", 0.5, 0.5, 0.5], ["O", "24e", 0.2549, 0, 0]], "relaxed_in": "r²SCAN", "starting_structure": "a guess, made by putting other elements into another crystal's structure, with its cell estimated from like compounds, by learned potentials and a fit to DFT's volumes"}, "values": {"r²SCAN_gap_without_the_coupling_eV": 2.07, "r²SCAN_gap_with_the_coupling_eV": 2.0, "valence_top_at": "L", "conduction_bottom_at": "Γ", "valence_spin_splitting_meV": 0, "valence_spin_splitting_coefficient_α_eV_Å": 0, "conduction_spin_splitting_meV": 0, "conduction_spin_splitting_coefficient_α_eV_Å": 0}, "ground_state": {"method": "r²SCAN", "program": "dft", "energy_above_hull_meV_per_atom": 0, "magnetic_order": "none"}, "notes_on_the_results": {"notes": ["Without the coupling, neither edge is a threefold level that lies clear of the other bands, so no split-off energy is given."]}, "run_times": {"this_property": ["r²SCAN+SOC single point with band energies (10 atoms, 4×4×4 k-mesh, with a search for the band edges over many further k-points): 23 s on 16 vCPUs (AMD EPYC)."]}}